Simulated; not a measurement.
{"formula": "SnB4O7", "space_group": "Pmn2_1", "property": "point defect", "of": {"defect": "F on O's site", "site": ["O", "2a", 0, 0.768, 0.3361]}, "method": {"name": "r²SCAN supercell at one k-point, searched from several starting structures in PBEsol, corrected for its size, and set against HSE06's band edges", "program": "VASP 6.6.1, with our DFT code for the band edges and the permittivity, and pydefect 0.10.1 for the correction"}, "notes": ["The remaining notes are on the crystal's structure and ground state.", "The measured crystal that matches it was made under high pressure, and may be only metastable at normal pressure.", "The gap in r²SCAN is typically 20 to 30% too narrow, by our tests."], "caution": "Some of these results are doubtful; see the notes after them.", "structure": {"cell": {"a": 10.872, "b": 4.451, "c": 4.237}, "sites": [["Sn", "2a", 0, 0.1705, 0], ["B", "4b", 0.1227, 0.6721, 0.445], ["B", "4b", 0.2489, 0.8238, 0.9143], ["O", "2a", 0, 0.768, 0.3361], ["O", "4b", 0.1382, 0.7273, 0.7744], ["O", "4b", 0.143, 0.3591, 0.3645], ["O", "4b", 0.2189, 0.8713, 0.2684]], "relaxed_in": "r²SCAN", "starting_structure": "a measured one from the Crystallography Open Database"}, "values": {"host_band_gap_eV": 4.79, "stable_charges": [1, 0, -1], "transition_levels": [{"charges": "+1/0", "above_valence_band_eV": 4.15, "below_conduction_band_eV": 0.64, "kind": "electron localised at the defect"}, {"charges": "0/-1", "above_valence_band_eV": null, "below_conduction_band_eV": null}], "formation_energy_with_fermi_level_at_valence_band_top_eV": {"+1": -0.83, "0": 3.32, "-1": 8.11}, "formation_energy_with_fermi_level_in_mid_gap_eV": 1.57, "growth_for_these_energies": {"favours_the_defect": "most", "chemical_potentials_from_elements_at_0_K_eV": {"F": -3.71, "O": -2.96}, "in_equilibrium_with": ["elemental Sn", "solid B₂O₃ from the Materials Project", "solid SnB₂O₃F₂ from OQMD"]}, "unpaired_electrons": {"+1": 0, "0": 1, "-1": 0}, "capture_of_a_carrier": {"charge_before": 0, "captures": "hole", "zero_phonon_line_eV": 4.15, "relaxation_energy_eV": 1.24, "mean_phonon_energy_meV": 70, "huang_rhys_factor": null, "classical_barrier_to_nonradiative_capture_eV": 1.72, "emission_peak_if_radiative_eV": 2.91, "emission_width_at_300_K_eV": 0.74}}, "ground_state": {"method": "r²SCAN", "program": "our DFT code", "energy_above_hull_meV_per_atom": 0, "magnetic_order": "none"}, "notes_on_the_results": {"notes": ["Charges from +1 to −1 were calculated, in a supercell of 120 atoms whose images lie 9.6 Å apart. There, at one mean-value k-point, away from Γ, VASP relaxed 13 defect structures with PBEsol, and then, with r²SCAN, the best at each charge that the defect held. A relaxation stops, often at its first step in the second functional, once it is predicted to gain under 4 meV more in the first or 8 meV in the second, and that gain is counted. One that runs out of steps may have up to 50 meV left. The size correction (after Kumagai and Oba) uses a static permittivity of 13 to 27 by axis. Of three sites it is on the one that is lowest at a charge of +1, by 0.09 and 0.61 eV in PBEsol. Its other charges were started only there, and on another site its levels may differ. Of the four sites that O has, only three were calculated.", "Aligned by the mean electrostatic potential, HSE06's valence-band top lies 0.54 eV below r²SCAN's, and its conduction-band bottom 0.20 eV above r²SCAN's, whose gap is 4.05 eV with the supercell's settings. These values leave out spin–orbit coupling, which narrows the ground state's gap by 0.05 eV. Unless it is said below, a deep level stays put while those edges move, so its depth changes by that edge's shift.", "At the level (+1/0) the electron is localised on a single Sn (one with 5 O neighbours). Its energy is taken from the orbital that it fills, in the distorted cell with that orbital empty, since r²SCAN would spread it out, and moves with the conduction-band bottom from r²SCAN to HSE06. The level (0/−1) isn't settled, since if the localised electron comes out too deep, it comes out too near the conduction band. The crossing (+1/−1) doesn't depend on that, and lies 4.47 eV above the valence-band top.", "At a charge of +1, it has 2 B at 1.60 to 1.64 Å, where O had 2 B at 1.47 Å and 1 Sn at 2.29 Å (of which 1 Sn is now 2.86 Å away). At a charge of −1, it has 1 B at 1.44 Å and 1 Sn at 2.41 Å, where O had 2 B at 1.47 Å and 1 Sn at 2.29 Å (of which 1 B is now 2.71 Å away), and one B atom has moved 1.1 Å away from the defect's site. At a charge of 0 the defect has the localised electron. 70% of its orbital is on one Sn. The Sn's 5 bonds to O, of 2.32 to 2.56 Å, lengthen by between 0.35 and 0.61 Å. The Sn moves 0.58 Å relative to those neighbours.", "At a charge of 0 the defect can capture a hole from the valence-band top, which frees 4.15 eV. The atoms then move, by 6.6 amu^½ Å in mass-weighted distance, and give 1.24 eV to phonons, so the emission peaks at 2.91 eV. Of that relaxation, 0.41 eV is the correction for the cell's size, mostly for the ions' polarisation beyond it. The motion and its forces are only those within the cell. By the forces that set off that motion, the phonons' mean energy is 70 meV, and so the Huang–Rhys factor is 18. That makes the band 0.69 eV wide at half its height in the cold, and 0.74 eV at 300 K. The two states' parabolas cross 1.7 eV up, which is the classical barrier to capture without light. Any error in HSE06's gap passes into these energies. Stiff modes rule the phonons' mean energy, and far softer ones the atoms' motion, so that Huang–Rhys factor can't be trusted. The hole is taken from its band's edge, though by this method it first traps itself in this crystal, by 0.60 eV, which would lower the zero-phonon line by as much. In our tests in GaN, this method's emission peaks were 0.15 to 0.9 eV too low.", "These numbers aren't settled, and are only for information. Counted from the valence-band top, the runs put the level (0/−1) at 4.79 eV.", "F₂ and O₂ are taken as no richer than at 1000 K and 1 bar, and all else is at 0 K. With the Fermi level less than 0.83 eV above the valence-band top its energy is below zero, so it would form until it had pushed the Fermi level back.", "Only the nearest neighbours are listed, so longer bonds may be left out. HSE06 often makes so wide a gap too narrow, by a few tenths of an eV or, in the widest, by over 2 eV, so levels may lie further from one edge or both than is given, and one just inside the true gap may be missed. The edges' error also passes into the formation energies of charged states, and of those with a shallow or localised carrier."], "on_the_method": {"known_error": "Twenty donors' levels were 0.15 eV from measured ones on average, but the seven deeper than 0.1 eV were 0.4 off and the worst 1.4; formation energies were 0.5 eV off for Schottky and Frenkel pairs, nearly all in halides, and a like calculation of neutral oxygen vacancies was 0.8 eV off."}}, "run_times": {"this_property": ["Our DFT code, r²SCAN single point (24 atoms, 60 k-points): 15 s on 4 vCPUs (AMD EPYC).", "Our DFT code, HSE06 single point with band energies (24 atoms, 36 k-points, bands at 1 k-point): 51 s on 16 vCPUs (AMD EPYC).", "Our DFT code, r²SCAN single point with band energies (24 atoms, 147 k-points, bands at 4 k-points): 25 s on 4 vCPUs (AMD EPYC).", "Our DFT code, r²SCAN DFPT Γ-point phonons, permittivity and Born charges with their ground state (24 atoms, 60 k-points, further k-points of its own for the field's response): 56 s on 16 vCPUs (AMD EPYC).", "pydefect, finite-size charge corrections, 19 runs: 2 to 5 s each on 4 vCPUs (AMD EPYC), summing to 52 s.", "Its runs, timed or not, include those on the perfect crystal, and any on an element, but not those behind its hull of competing phases."]}}